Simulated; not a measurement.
{"material": "amorphous In₀.₆Sc₀.₄O₁.₅ on GaN", "family": "amorphous insulators on GaN and silicon carbide", "design": {"channel": "GaN", "host": "In", "guest": "Sc", "share": 0.4, "nitrogen": 0}, "what": "band alignment of amorphous In₀.₆Sc₀.₄O₁.₅ on GaN(0001)", "method": "The line-up is the mean of 10 stacks in r²SCAN, and the insulator's edges are the median of 6 vibrating cells in dielectric-dependent PBE0. All were quenched with the learned potential PET-MAD. The channel's edges are HSE06's, with spin–orbit coupling. The code is our DFT code, but for the channel's lattice and spin–orbit shift and the permittivity, which are VASP's. The interfaces are abrupt, with no interlayer. A stack has a gap if r²SCAN gives it over 0.3 eV at its one k-point. The others are averaged in, and the barriers are unsound if they are the majority. The optical permittivity is from r²SCAN in VASP.", "check_against_measurements": {"summary": "Barriers for holes were compared with 18 photoemission values from three groups, mostly of simple oxides on GaN. A change of insulator within one group's values was 0.63 eV off, against 1.03 eV for predicting no change, but among the metal oxides alone it was hardly better than predicting no change. Barriers for electrons failed the same check (1.6 eV off, no better than no change), and oxynitrides, the interface's own dipole and the other properties are unchecked.", "properties": {"barrier for holes": {"bar": "missed, with an error in a change of 0.63 eV, where 0.5 was allowed and predicting no change gives 1.03", "least_change_taken_as_resolved": "0.65 eV"}}, "failed": {"barrier for electrons": "an error in a change of 1.63 eV, against a bar of 0.50 and 1.60 for predicting no change"}}, "known_limit": "Against 12 measured cases on GaN and SiC, ten of this method's conduction edges were within about 0.8 eV, as often high as low. MgO's was about 3 eV too low, and that of an oxide of Al and Ti 1.5 eV too high. So a change in the barrier for electrons between insulators was no better than predicting none.", "caveats": ["By our own rule, a cell is partly crystallised if its cations' strongest Bragg peak is over half a perfect crystal's. Glassy ones have 0.15 to 0.4 of it, and some lie between.", "The hybrid's gaps of these glasses can miss those of real films by about 2 eV either way. Silica's is 9.9 eV against a measured 8.9 (Afanas'ev and Stesmans, 2000), and MgO's barriers on GaN are 2.3 eV for holes and 0.1 for electrons, against a measured 1.2 and 2.8 (Supardan and colleagues, 2019)."], "percent_of_stacks_with_a_gap": 100.0, "channel_gap_ev": 3.154, "values": {"electron_barrier_ev": -0.613, "hole_barrier_ev": 1.083, "insulator_gap_ev": 3.624, "density_g_cm3": 5.444, "optical_permittivity": 4.16}, "standard_errors_of_sampling": {"electron_barrier_ev": 0.107, "hole_barrier_ev": 0.096, "insulator_gap_ev": 0.064, "density_g_cm3": 0.027, "optical_permittivity": 0.022}, "partly_crystallised_but_counted_with_the_rest": {"stacks": "0 of 10", "cells_of_the_glass": "0 of 6"}, "definitions": "The barrier for holes is the channel's valence edge less the insulator's, and that for electrons is the insulator's conduction edge less the channel's. By our own rule, the glass's valence edge passes over one filled level for every 20 anions, which in oxides usually puts it 0.2 to 0.7 eV under the highest, and with nitrogen can put it further. Its conduction edge passes over up to as many empty levels that are spread over fewer than ten atoms.", "run_times": ["r²SCAN and HSE06 on the channel's crystal in our DFT code (4 atoms): 11 s on 16 vCPUs (Intel Xeon).", "melt, quench and vibrations of the glass with PET-MAD, 6 runs (115 atoms): 2,616 to 2,950 s each on 4 vCPUs (AMD EPYC).", "r²SCAN relaxation of the glass in our DFT code, 6 runs (115 atoms): 189 to 421 s each on 16 vCPUs (AMD EPYC, Intel Xeon).", "levels of the glass in our DFT code, once with HSE06 and twice with dielectric-dependent PBE0, 6 runs (115 atoms): 357 to 938 s each on 16 vCPUs (AMD EPYC, Intel Xeon).", "melt and quench of the insulator on the channel with PET-MAD, 10 runs (297 atoms): 809 to 1,800 s each on 16 vCPUs (AMD EPYC, Intel Xeon).", "r²SCAN relaxation of the stack in our DFT code, 10 runs (387 atoms): 400 to 753 s each on 16 vCPUs (AMD EPYC, Intel Xeon)."]}